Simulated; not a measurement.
{"property": "adsorption energy", "adsorbate": "C4F8", "adsorbate_name": "octafluorocyclobutane", "adsorbate_formula": "C4F8", "surface": "α-quartz SiO₂(0001) with 9.7 geminal silanols per nm²", "series": ["Adsorption of the fluorocarbons on α-quartz SiO₂(0001) with 9.7 geminal silanols per nm², changing the carbon frame", "Adsorption of C4F8 on hydroxylated SiO₂, changing its form and face"], "definition": "The energy of the slab with one adsorbate, less those of the relaxed clean slab and the free adsorbate, so that a negative one means binding. It has no zero-point, thermal or spin–orbit term.", "method": "Plane-wave PAW DFT, with a dipole correction and Gaussian smearing of 0.01 eV, extrapolated to none. r²SCAN+rVV10 relaxed the slabs at a cutoff of 570 eV with the Γ point. rev-vdW-DF2, RPBE-D3, HSE06-D3 and ωB97M-V are self-consistent single points on those structures, at 510 eV (570 for ωB97M-V). D3 is the dftd3 library's, with zero damping for RPBE and Becke–Johnson damping for HSE06. The free adsorbate is in a box, at Γ, relaxed from a conformer that the learned potential OrbMol chose. The DFT code's cutoffs are the middle of a smooth edge, and its single points have its search for lower electronic states. The slab's runs have no spin, and that with the adsorbate was tested for a magnetic state.", "slab": "The slab was cut from the bulk crystal, with five planes of Si. Its lowest layers are held at the bulk's places, and their cut bonds are capped with OH. Its top was annealed with the learned potential PET-MAD-S 1.6, and r²SCAN+rVV10 then chose among several forms. Its cell has 35 Si, 84 O and 28 H, and one adsorbate on one side, which is 0.70 per nm².", "search": "The learned potential PET-MAD with D3 and another learned potential proposed poses from 240 starts and 48 further moves. DFT took a few steps in 10 trials, and went on to relax 4. The search was for the whole molecule, and didn't look for its reactions, whose products may lie much lower. Starts were put in contact, so a barrier may lie between the gas and a structure here.", "known_errors": "Against 14 measured energies of small molecules on hydroxylated silica, r²SCAN+rVV10 failed our check. It missed them by 0.51 eV on average (95% of their mean), mostly binding too strongly, and changes between like cases by 0.30 eV (326%). The other methods' errors in the energies were 83% in rev-vdW-DF2, 78% in RPBE-D3, 101% in HSE06-D3 and 93% in ωB97M-V. All but one of those cases set a powder against the best site of a small patch of glass, which has deep hollows and strained Si. They leave out additions across a Si–O bond, by a rule made after the first results. On quartz, the one crystal, r²SCAN+rVV10's error was 5%. None of those adsorbates had F. In 76 adsorptions of molecules on silicon and, less often, its oxide and nitride, mostly weak ones, the mean differences from our values corrected to CCSD(T) were 8% (0.05 eV) for r²SCAN+rVV10, 10% for rev-vdW-DF2, 12% for ωB97M-V, 15% for RPBE-D3 and 17% for HSE06-D3. In 70 random cases, two searches that were at least as thorough as this one differed by over 0.05 eV in five (by up to 1.2 eV, or about 50%), and in a sixth only one of them found a minimum with the molecule whole. So a lower structure is missed in a few per cent or more. In 25 cases, 1.3 to 2 times the area moved the energy by 0.02 eV on average (1%), and 0.19 at most. In 27 cases on nine crystalline faces, a slab half as thick again moved it by 0.01 eV on average (1%) and 0.08 at most, but on rutile TiO₂(110) the thickness moved it by up to 0.3 eV (12%).", "adsorption_energy_eV": {"r²SCAN+rVV10": -0.37, "rev-vdW-DF2": -0.25, "RPBE-D3": -0.19, "HSE06-D3": -0.24, "ωB97M-V": -0.35}, "agreement": "The 5 functionals agree on the sign. They span 0.18 eV, or 49% of r²SCAN+rVV10's value.", "in_r²SCAN+rVV10": {"geometry": {"about": "A bond here is a distance within 0.4 Å of the sum of two covalent radii, or 0.3 Å with H.", "binding": "No atom of it is within bonding distance of the surface, and it has no ordinary hydrogen bond.", "pair_that_comes_nearest_to_a_bond_ang": {"adsorbate F to surface Si": 3.23}, "height_of_its_lowest_F_over_the_outermost_O_ang": 1.37, "largest_move_in_the_slab_but_for_H_ang": {"O": 0.03}, "shortest_distance_to_its_periodic_images_ang": 8.67}, "parts_of_the_energy_eV": {"straining_the_slab": 0.0, "straining_the_adsorbate": 0.0, "joining_the_two_in_those_shapes": -0.37}, "rVV10's_term_within_the_whole_eV": -0.26, "bader_charges_e": {"net_on_the_adsorbate's_atoms": -0.02}, "dipole_of_the_free_adsorbate_debye": 0.0, "shift_of_the_vacuum_level_on_adsorption_eV": -0.06, "structure": {"about": "In Å, from the slab's nearest atom, with z along the outward normal.", "cell_ang": [[12.878, 0.0, 0.0], [-6.439, 11.153, 0.0], [0.0, 0.0, 30.0]], "adsorbate": ["F -3.02 2.61 2.62", "C -2.61 1.61 3.40", "F -1.85 2.08 4.39", "C -1.92 0.40 2.67", "F -2.22 0.37 1.36", "F -0.61 0.28 2.84", "C -2.83 -0.58 3.49", "F -2.18 -1.11 4.53", "F -3.44 -1.54 2.79", "C -3.73 0.64 3.92", "F -4.84 0.72 3.19", "F -4.01 0.72 5.22"], "nearest_atoms_of_the_slab": ["H 0.00 0.00 0.00", "H -2.20 2.81 0.12", "H -1.31 -1.96 0.08", "O -2.77 -0.17 -1.40", "H -4.61 1.58 -0.01", "O -4.94 -0.19 0.11", "O -4.20 2.44 -0.21", "O -1.25 3.01 0.12", "O 0.42 0.86 -0.21", "O -3.27 -2.33 -0.21", "O -0.35 -1.78 0.11", "Si -4.02 -1.08 -0.91", "H -3.68 -3.19 -0.01", "Si -0.33 2.11 -0.90", "H -5.89 -0.38 0.11"]}}, "orbital_levels_from_the_vacuum_eV": {"about": "A thin slab's edges differ from a thick crystal's, and may be those of either face. An empty level within 1.2 eV of the vacuum is left out.", "r²SCAN+rVV10": {"clean_slab_over_the_whole_zone": {"highest_filled": -8.37, "lowest_empty": -1.91}, "free_adsorbate": {"highest_filled": -8.22, "lowest_empty": -1.9}, "with_the_adsorbate_on_the_mesh": {"highest_filled": -8.27, "lowest_empty": -2.01, "shares_of_those_on_the_adsorbate": [0.9, 0.84]}}, "HSE06": {"clean_slab_over_the_whole_zone": {"highest_filled": -9.29, "lowest_empty": -1.64}, "free_adsorbate": {"highest_filled": -9.23, "lowest_empty": -1.52}, "with_the_adsorbate_on_the_mesh": {"highest_filled": -9.24, "lowest_empty": -1.64, "shares_of_those_on_the_adsorbate": [0.21, 0.41]}}}, "runs_below": "They are those on the slab with its adsorbate, and any that ran out of memory. The references' had like inputs, and are left out with their warnings. The first steps were stopped after six on purpose, which the DFT code can call a failure.", "run_times": ["relaxations with a learned potential, and not DFT (159 atoms): 12 s on one shared H100.", "search for poses with the learned potential PET-MAD-S 1.6.0 and D3 (159 atoms): 2,103 s on 16 vCPUs (AMD EPYC).", "r²SCAN+rVV10 first steps from several poses in the DFT code, 3 runs (159 atoms): 213 to 427 s each on 8 vCPUs (AMD EPYC).", "r²SCAN+rVV10 relaxation, 4 runs (159 atoms): 41 to 58 s each on 8 vCPUs (AMD EPYC).", "r²SCAN+rVV10 single point, 2 runs (159 atoms): 162 to 273 s each on 8 vCPUs (AMD EPYC).", "rev-vdW-DF2 and RPBE single points (159 atoms): 43 s on 8 vCPUs (AMD EPYC).", "HSE06 single point (159 atoms): 13 s on one H200.", "ωB97M-V single point (159 atoms): 23 s on one H100."]}